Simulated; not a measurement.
{"conductor": "TiSi2 (C54)", "space_group": "Fddd", "boundary": "(011) twin boundary", "disorientation_deg": 88, "guest": "Ta in place of Ti", "series": ["The resistance that guests add to the (011) twin boundary of TiSi2 (C54)", "The resistance that Ta adds to conductors' grain boundaries"], "method": "Landauer transmission at zero bias between two semi-infinite perfect crystals, from plane-wave PAW DFT in our DFT code, in r²SCAN, PBEsol and LAK (the meta-GGA of Lebeda, Aschebrock and Kümmel), all on one structure. The junction's potential comes from a slab of 98 atoms, with about 15 Å or more of each crystal, k-points that span 38 Å or more, a Gaussian smearing of 0.1 eV and no search for lower electronic states. Each crystal's potential comes from a bulk run of its own. The plane waves fade out smoothly around 360 eV in r²SCAN, 330 eV in PBEsol and 570 eV in LAK. The conductance per area, G, is averaged over the electrons' energies at 300 K, with the atoms at rest, and is summed over 1,491 inequivalent k-points in r²SCAN, which the program refined. With G₁ and G₂ the perfect crystals' ballistic conductances, the specific resistance is 1/G − (1/G₁ + 1/G₂)/2, a formula that takes the arriving electrons' directions to be randomised. 1 fΩ m² is 10⁻¹⁵ Ω m². Those sizes and methods are of the cell with 3.53 guests per nm². The clean boundary has the same cutoffs, in its own repeat.", "structure_found_by": "The clean boundary is flat, ordered and at 0 K. 1,394 trials on interatomic potentials, ranked by the learned potential PET-MAD, proposed its forms, at the crystal's own composition. r²SCAN relaxed the best in a periodic bicrystal, whose boundaries are about 12 Å apart, and this is the lowest that ended soundly, or the simplest that ties with it. It was then set between two perfect crystals at r²SCAN's lattice, which were held at the offset of that bicrystal's grains, and r²SCAN relaxed the 19 Å between them again, in a slab with about 7 Å or more of each. At 0.88 guests per nm², a learned potential proposed the guest's sites, r²SCAN relaxed 2 of them, and the lowest sound one was taken. Each denser cell starts from that site in a smaller repeat, with no new search, so it needn't be the lowest form at its coverage, and whether it would form wasn't calculated. Every cell was relaxed as a bicrystal with guests at one of its two boundaries, whose grains could part and slide, and then between perfect crystals as the clean one was. The guests are an ordered array, and not a random one. The dilute guest had no moment over 0.1 μB, so no cell has spin.", "tests": "On 15 ordered grain boundaries in 11 conductors, 25 Å of each crystal in the slab changed the resistance by at most 0.5%. Relaxing a region about 10 Å thicker around each of those boundaries changed its resistance by at most 2%. As a second code, SIESTA with TBtrans repeated 200 of our smaller ordered boundaries in PBEsol, on the same structures and by the same formula. Of those, 95 had a guest, and 183 were drawn at random. It gave no result on 2 more. Our DFT code's whole resistance differed from SIESTA's by a median 1.3%, and by at most 20%. In seven null tests, in which the guest was the host's own atom in a shaken supercell, the resistance came within 1.5% of the clean boundary's, and our margin for a real change is twice that. Without the refined run, what the guests add in the main method moved by a median 0.2% of the clean boundary's resistance, and by at most 3%, in 51 cells of 19 cases. A null test at copper's coherent twin was then 3.6% off, so without that run the margin is 7% at a boundary that reflects under a tenth.", "lab_check": "We found no usable measurement of what a known amount of an impurity adds to a boundary's resistance. On elemental metals' clean boundaries this method missed its lab check, as in earlier studies, since real polycrystals resisted up to several times as much.", "the_dilute_site": {"about": "In r²SCAN, PBEsol and RPBE, on r²SCAN's structures, scaled to each method's lattice, at a fixed length and at 0 K. A negative energy favours the boundary over the guest's lowest such site in the bulk. In 20 tests, twice the area moved such an energy by about 0.04 eV on average (3 to 6% of the mean size), and by 0.2 eV at most. The lab check above isn't of these energies.", "sort": "in place of Ti", "distance_from_the_boundary's_plane_A": 3.02, "segregation_energy_eV": {"r²SCAN": 0.07, "PBEsol": 0.07, "RPBE": 0.06}}, "by_coverage": [{"guests_per_nm2": 0.88, "guests'_spacing_along_their_rows_and_between_those_A": [11.2, 10.1], "doubts": ["Some of these results are doubtful; see the notes after them."], "results": {"r²SCAN": {"specific_resistance_fOhm_m2": 0.877, "conductance_per_fOhm_m2": 0.3981, "perfect_crystal's_ballistic_conductance_per_fOhm_m2": 0.612, "percent_of_channels_reflected": 34.9, "program's_estimate_of_the_k_sum's_error_in_the_conductance_percent": 0.6}, "PBEsol": {"specific_resistance_fOhm_m2": 0.837, "conductance_per_fOhm_m2": 0.4043, "perfect_crystal's_ballistic_conductance_per_fOhm_m2": 0.611, "percent_of_channels_reflected": 33.9, "program's_estimate_of_the_k_sum's_error_in_the_conductance_percent": 0.6}, "LAK": {"specific_resistance_fOhm_m2": 0.864, "conductance_per_fOhm_m2": 0.4017, "perfect_crystal's_ballistic_conductance_per_fOhm_m2": 0.615, "percent_of_channels_reflected": 34.7, "program's_estimate_of_the_k_sum's_error_in_the_conductance_percent": 0.6}}, "clean_boundary's_specific_resistance_fOhm_m2": {"r²SCAN": 0.827, "PBEsol": 0.783, "LAK": 0.814}, "added_resistance_fOhm_m2": {"r²SCAN": 0.051, "PBEsol": 0.054, "LAK": 0.05}, "added_as_percent_of_the_clean": {"r²SCAN": 6, "PBEsol": 7, "LAK": 6}, "agreement": "All 3 methods with a value have it raise the resistance, by 6% to 7%.", "in_r²SCAN": {"guest's_neighbours_within_1.25_times_its_shortest_bonds_A": {"Si": [2.52, 2.57, 2.58, 2.6, 2.68, 2.74, 2.77, 2.78, 2.79, 2.81], "Ti": [3.18]}, "widening_over_the_clean_boundary_A": 0.01, "grains'_slide_from_the_start_A": 0.0, "largest_change_in_a_distance_under_3.5_A_from_the_start_A": 0.01, "guest's_Bader_charge_e": 0.87}, "notes_on_the_results": {"doubts": ["In r²SCAN and PBEsol and LAK this cell or the clean one lacks the second, refined self-consistent run, so their difference is less sure."]}}, {"guests_per_nm2": 3.53, "guests'_spacing_along_their_rows_and_between_those_A": [4.8, 5.9], "doubts": ["Some of these results are doubtful; see the notes after them."], "results": {"r²SCAN": {"specific_resistance_fOhm_m2": 1.09, "conductance_per_fOhm_m2": 0.3673, "perfect_crystal's_ballistic_conductance_per_fOhm_m2": 0.612, "percent_of_channels_reflected": 39.9, "program's_estimate_of_the_k_sum's_error_in_the_conductance_percent": 0.5}, "PBEsol": {"specific_resistance_fOhm_m2": 1.05, "conductance_per_fOhm_m2": 0.3727, "perfect_crystal's_ballistic_conductance_per_fOhm_m2": 0.611, "percent_of_channels_reflected": 39.0, "program's_estimate_of_the_k_sum's_error_in_the_conductance_percent": 0.6}, "LAK": {"specific_resistance_fOhm_m2": 1.08, "conductance_per_fOhm_m2": 0.3701, "perfect_crystal's_ballistic_conductance_per_fOhm_m2": 0.615, "percent_of_channels_reflected": 39.9, "program's_estimate_of_the_k_sum's_error_in_the_conductance_percent": 0.6}}, "clean_boundary's_specific_resistance_fOhm_m2": {"r²SCAN": 0.827, "PBEsol": 0.783, "LAK": 0.814}, "added_resistance_fOhm_m2": {"r²SCAN": 0.261, "PBEsol": 0.264, "LAK": 0.263}, "added_as_percent_of_the_clean": {"r²SCAN": 32, "PBEsol": 34, "LAK": 32}, "agreement": "All 3 methods with a value have it raise the resistance, by 32% to 34%.", "in_r²SCAN": {"guest's_neighbours_within_1.25_times_its_shortest_bonds_A": {"Si": [2.52, 2.57, 2.58, 2.6, 2.69, 2.73, 2.76, 2.76, 2.77, 2.82]}, "widening_over_the_clean_boundary_A": 0.03, "grains'_slide_from_the_start_A": 0.01, "largest_change_in_a_distance_under_3.5_A_from_the_start_A": 0.04, "guest's_Bader_charge_e": 0.86}, "notes_on_the_results": {"doubts": ["In r²SCAN and PBEsol and LAK this cell or the clean one lacks the second, refined self-consistent run, so their difference is less sure."]}}], "the_boundary": {"about": "In r²SCAN, for the clean boundary in the periodic bicrystal. A bond joins unlike atoms within 3.47 Å. An atom is disturbed if its neighbours lie, as a root mean square, over a tenth of the shortest bond from their places in either grain.", "lattice_constants_A": [4.779, 8.228, 8.521], "energy_J_m2": 0.273, "excess_volume_A3_per_A2": 0.12, "repeat's_area_A2": 28.3, "the_boundary's_plane_is": "a mirror", "disturbed_atoms_per_nm2": 35.3, "net_bonds_missing_per_nm2": 0.0, "shortest_distances_A": {"bicrystal": {"Si–Si": 2.31, "Si–Ti": 2.48, "Ti–Ti": 3.18}, "bulk": {"Si–Si": 2.52, "Si–Ti": 2.55, "Ti–Ti": 3.19}}}, "structure_at_3.53_guests_per_nm2": {"guest's_place_among_the_atoms_between_counted_from_0": 13, "repeat_in_the_plane_A": [[4.7789, 0.0, 0.0], [0.0, 5.9227, 0.0]], "lower_crystal": {"fills_the_heights_below_A": 2.524, "vectors_A": [[-4.7789, 0.0, 0.0], [0.0, -5.9227, 0.0], [2.3894, 2.8576, 2.9596]], "atoms_A": [["Ti", 4.181, 1.479, 5.964], ["Ti", 2.987, 1.583, 3.005], ["Si", 1.792, 0.758, -0.917], ["Si", 1.792, 2.615, 1.007], ["Si", 2.987, -0.346, 1.007], ["Si", 2.987, 3.512, 5.002]]}, "atoms_between_A": [["Ti", 1.79, 4.542, 3.004], ["Ti", 2.986, 1.582, 3.008], ["Si", 4.182, 5.47, 3.967], ["Si", 0.596, 2.513, 3.968], ["Si", 2.99, 3.511, 4.996], ["Si", 1.781, 0.541, 4.991], ["Ti", 4.179, 1.483, 5.965], ["Ti", 0.597, 4.437, 5.973], ["Si", 3.001, 5.354, 6.896], ["Si", 1.79, 2.384, 6.906], ["Si", 4.181, 3.4, 7.954], ["Si", 0.562, 0.481, 7.978], ["Ti", 2.981, 1.381, 8.926], ["Ta", 1.775, 4.344, 8.932], ["Si", 0.577, 2.277, 9.957], ["Si", 4.17, 5.274, 9.978], ["Si", 3.027, 3.259, 10.834], ["Si", 1.786, 0.332, 10.832], ["Ti", 0.637, 4.204, 11.961], ["Ti", 4.142, 1.23, 11.972], ["Si", 3.004, 3.261, 13.132], ["Si", 1.774, 0.292, 13.137], ["Si", 0.607, 2.302, 13.96], ["Si", 4.179, 5.258, 13.966], ["Ti", 3.005, 1.373, 14.995], ["Ti", 1.78, 4.333, 14.999], ["Si", 0.594, 0.438, 15.953], ["Si", 4.191, 3.399, 15.954], ["Si", 1.793, 2.391, 16.989], ["Si", 2.994, 5.353, 16.989], ["Ti", 0.6, 4.43, 17.945], ["Ti", 4.187, 1.468, 17.946], ["Si", 2.993, 3.499, 18.909], ["Si", 1.793, 0.538, 18.909], ["Si", 4.185, 5.463, 19.941], ["Si", 0.602, 2.502, 19.941], ["Ti", 2.991, 1.573, 20.905], ["Ti", 1.795, 4.534, 20.905]], "upper_crystal": {"fills_the_heights_above_A": 21.386, "vectors_A": [[4.7789, 0.0, 0.0], [0.0, 5.9227, 0.0], [-2.3894, -2.8576, 2.9596]], "atoms_A": [["Ti", 0.601, 4.433, 17.945], ["Ti", 1.796, 4.329, 14.986], ["Si", 2.991, 5.154, 11.064], ["Si", 2.991, 3.296, 12.988], ["Si", 1.796, 6.258, 12.988], ["Si", 1.796, 2.4, 16.984]]}}, "notes_on_the_results": {"doubts": ["In r²SCAN the guest hardly binds to this boundary, if at all, so it wouldn't gather there. Its site lies 3.0 Å from the plane, inside a grain."]}, "run_times": ["r²SCAN relaxation between two leads, in our DFT code (66 atoms): 9 s on one H200.", "r²SCAN relaxation of a bicrystal and its third vector, in our DFT code (192 atoms): 129 s on 32 vCPUs (AMD EPYC).", "r²SCAN relaxation of a bicrystal and its third vector, in our DFT code (192 atoms): 12 s on one H200.", "r²SCAN relaxation between two leads, in our DFT code (264 atoms): 31 s on one H100.", "r²SCAN transmission in our DFT code, 2 runs (98 to 392 atoms): 89 to 553 s each on one H100.", "PBEsol transmission in our DFT code, 2 runs (98 to 392 atoms): 97 to 603 s each on one H100.", "LAK transmission in our DFT code, 2 runs (98 to 392 atoms): 144 to 919 s each on one H100.", "r²SCAN transmission in our DFT code (98 atoms): 1,299 s on 32 vCPUs (Intel Xeon).", "PBEsol transmission in our DFT code (98 atoms): 476 s on 32 vCPUs (Intel Xeon).", "LAK transmission in our DFT code (98 atoms): 1,517 s on 32 vCPUs (Intel Xeon).", "r²SCAN relaxation of a bicrystal and its third vector, in our DFT code, 2 runs (48 atoms): 20 to 69 s each on 16 vCPUs (AMD EPYC, Intel Xeon).", "r²SCAN relaxation between two leads, in our DFT code (66 atoms): 34 s on 32 vCPUs (AMD EPYC)."]}